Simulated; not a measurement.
{"formula": "CsYZnSe3", "space_group": "Cmcm", "property": "relaxed structure and ground state", "method": {"name": "PBE", "program": "dft", "in_general": "The crystal is relaxed with density functional theory in a plane-wave PAW code, using PBE, a GGA functional, with spin. DFT starts from a learned potential's guess (PET-MAD or PET-OMat) where that lies near the starting structure, and from the starting structure too where the guess goes far. A few collinear magnetic orders are tried wherever a moment survives, and the relaxation keeps the starting symmetry unless such an order lowers it. All this is at 0 K, for perfectly ordered crystals, without zero-point energy, spin–orbit coupling, a Hubbard U or long-range dispersion forces."}, "structure": {"cell": {"a": 4.182, "b": 16.276, "c": 11.016}, "sites": [["Cs", "4c", 0, 0.2558, 0.25], ["Y", "4a", 0, 0, 0], ["Zn", "4c", 0, 0.5366, 0.25], ["Se", "4c", 0, 0.9439, 0.25], ["Se", "8f", 0, 0.3849, 0.5601]], "relaxed_in": "PBE", "starting_structure": "a measured one from the Crystallography Open Database", "before_relaxation": {"space_group": "Cmcm", "cell": {"a": 4.141, "b": 15.814, "c": 10.928}, "sites": [["Cs", "4c", 0, 0.259, 0.25], ["Y", "4a", 0, 0, 0], ["Zn", "4c", 0, 0.5406, 0.25], ["Se", "4c", 0, 0.9456, 0.25], ["Se", "8f", 0, 0.3813, 0.5578]]}}, "values": {"volume_Å3_per_atom": 31.24, "density_g_per_cm3": 4.64, "formation_energy_eV_per_atom": -1.44, "band_gap_eV": 2.14, "least_direct_gap_eV": 2.14, "magnetic_order": "none"}, "measured": ["Measured at 153 K: a = 4.141 Å, b = 15.814 Å and c = 10.928 Å (Mitchell et al., Inorganic Chemistry, 2002; COD 4317677). The relaxed volume is 4.8% larger. In the measured cell, the relaxed fractional coordinates put every atom within 0.07 Å of its measured place."], "notes_on_the_results": {"notes": ["Relaxed CsYZnSe₃: space group Cmcm, 12 atoms in the primitive cell, 31.24 Å³ per atom, 4.64 g/cm³", "Neighbours: Cs has 8 Se (2 at 3.71, 4 at 3.74 and 2 at 4.01 Å). Y has 6 Se (4 at 2.88 and 2 at 2.90 Å) [YSe₆ octahedron]. Zn has 4 Se (2 at 2.45 and 2 at 2.58 Å) [ZnSe₄ tetrahedron, angles 108 to 117°]. Se1 has 2 Zn at 2.58 Å (108° apart), 2 Y at 2.90 Å and 2 Cs at 3.71 Å. Se2 has 1 Zn at 2.45 Å, 2 Y at 2.88 Å and 3 Cs (2 at 3.74 and 1 at 4.01 Å). The shortest Y–Zn distance is 3.51 Å.", "Formation energy: −1.440 eV per atom, from bcc Cs (space group Im-3m), hcp Y (space group P6_3/mmc), hcp Zn (space group P6_3/mmc) and trigonal Se (space group P3_121).", "Magnetism: no moments survive from a start with parallel spins.", "Band gap (PBE): 2.14 eV, direct, at Γ."]}, "run_times": {"this_calculation": ["PBE single point, 2 runs (12 atoms): 8 s (120 k-points) and 11 s (48 k-points, spin-polarised) on 4 vCPUs (AMD EPYC).", "PBE relaxation (12 atoms, 48 k-points, 5 steps): 21 s on 4 vCPUs (Intel Xeon).", "PBE single point with band energies, 2 runs (12 atoms, 24 k-points): 8 s (bands at 4 k-points) and 17 s (bands at 49 k-points) on 4 vCPUs (Intel Xeon).", "Together these used 4.3 vCPU-minutes."]}}